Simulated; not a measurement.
{"film": "amorphous Sn–Zn oxide (Sn:Zn = 1:2)", "defect": "one added H", "series": "Added H atoms in amorphous Sn–Zn oxide (Sn:Zn = 1:2), from site to site", "method": "Plane-wave PAW DFT in our DFT code, at the one k-point (¼, ¼, ¼) and at the film's own fixed lattice. r²SCAN found the structures, with the middle of a smooth cutoff at 330 eV in the searches and then at 540 eV. HSE06, DD-PBE0 and HISS are single points at those structures, at 510 eV. DD-PBE0 has 1/ε∞ = 0.269 of exact exchange, by the film's calculated ε∞, and HISS is a double range-separated hybrid. An even number of electrons was relaxed without spin, and then tested for a lower magnetic state in r²SCAN, but in the hybrids only at saddles with a narrow gap. \"HSE06, relaxed\" is no single point, but has each structure converged again in HSE06. At each charge DFT relaxed starting structures about the site, and for a full shell that stayed there a learned potential proposed more. The lowest form at the site was taken, which needn't be the lowest in the cell. Where hops were searched, it then settled, step by step, into any lower minimum that it reaches with its electrons kept, either over less than 0.2 eV or, if that minimum is no hop away, by a way no higher than its lowest hop. Values are for the settled form unless they say otherwise. H was searched throughout one sphere, of radius 3.5 Å about an O, so its forms lie at different places. At +1 it's a hydroxyl. At −1 it was searched as H⁻ on metal, and separately as a hydroxyl beside two electrons that metals trap within 4.2 Å of the H, and a level takes the lower of those in each method unless it says otherwise. That second search mostly began by drawing two metals together as the O between them made way, or by making room for a lone pair on any Sn, Sb or Ge. It had no learned potential, hops or settling, so how fast its form arises is unknown, and charge 0 wasn't started from it. A hop moves an O or H by over 1.5 Å to another site, or changes what an H is bonded to. It keeps any trapped electrons at every minimum and saddle on its way, and in r²SCAN has a barrier back of at least 0.15 eV. Its barrier is r²SCAN's highest saddle over the start, with no zero-point energy or correction for images. Where it has several, those within 0.1 eV of that one were tested too, and some lower ones, as where its prefactor is large. Its rate adds the waiting time over any of them that lengthens the wait by a quarter or more in some method. An untested one may still be the slowest. A rate is along that one way, and counts no time in any minimum but the start. A hop's end may fall further. A single hop may be undone, so these aren't the activation energies of diffusion. Climbing-image nudged elastic bands (NEBs) ran towards the likeliest neighbouring minima. A saddle was sought at each hump, and any that converged was relaxed down both sides, until saddles, or NEBs with no hump, joined the two ends, or a few rounds had run. The lowest hops found are given, with each sort of end in turn. Rates are from harmonic transition-state theory with quantum modes and no thermal expansion, times Skodje and Truhlar's tunnelling factor for a parabolic barrier. A prefactor is one saddle's rate divided by exp(−barrier/kT), so it includes the zero-point energy, which the barrier leaves out. Every method's rate has r²SCAN's prefactor, in which any other mode within 15 cm⁻¹ of zero counts as 15. The modes are the whole cell's, at the lower cutoff. Structures and charges are r²SCAN's. A metal counts as bonded to O and to H within 2.6 and 2.35 Å for Sn and 2.5 and 2.25 Å for Zn. A bond to O is broken or made if it passes that by 0.15 Å on both sides. Coordinates are in Å from the O, the vacant site, the H or the middle of two H.", "film's_making": "The film is modelled by 6 cubic and periodic cells of 154 atoms, with no surface and no hydrogen of their own. They're fully oxidised (Sn at +4, Zn at +2), so no cation dopes them, and they have no carriers. A learned potential cooled each from a melt, at 30 K/ps from 1,900 to 700 K, at no pressure. Its cations began mixed at random, and cells so small can't show whether they would separate. 1 more of this film's cells was dropped for beginning to crystallise. r²SCAN relaxed the cells to zero pressure, though a cube keeps a shear stress, mostly of 1 to 2 GPa, and aged them: it put a vacancy (neutral, and +2) or a proton at each O, or a hydride beside each metal atom, relaxed, undid that and relaxed again, and kept forms that were over 0.04 eV lower with no O–O or metal–metal bond. A wider search can still find lower ones. A sputtered or ALD film isn't made so, and its structure may differ.", "known_errors": "A random sample of defects was repeated, across some tens of amorphous oxides of In or Sn with various other cations. At the same structures, 55 r²SCAN barriers differed in VASP by 0.04 eV (root mean square; 5% of their mean). Against the RPA at the same structures, 227 barriers differed by 14% of their mean in r²SCAN, 8% in HSE06, 7% in DD-PBE0 and 18% in HISS (root mean squares). On average r²SCAN's were 7% lower, and HISS's 7% higher. The following tests are of the same methods in amorphous In–Ga–Zn oxides, and not in this film. At 34 sites r²SCAN's search was repeated with twice the effort and another seed. Of their 50 lowest barriers, 37 stayed within 0.05 eV. The rest moved by a median of 24%, and three several-fold, mostly as the defect began in another form. At the full cutoff and with opposite finite differences, 12 hops' r²SCAN prefactors moved by 0.08 of a decade (root mean square; 20%), but the harmonic approximation itself wasn't tested. Converged again in cells eight times as large, in r²SCAN at the lower cutoff, 61 barriers moved by 0.10 eV (root mean square; 12% of their mean), and most where the defect rearranges the film widely. Nine more had saddles whose filled level lay over r²SCAN's conduction edge or within 0.3 eV of it, and at least four of those ionised. Even with their electrons kept at the defect, the nine fell by 25% on average (17% in HSE06 at those structures), and two by over 75%. ", "lab_check": "Nothing that this method gives for defects in this film has been checked against measurements. Against six measured amorphous oxides with Sn or Mg, HSE06's gaps were on average 31% too narrow, and HISS's and DD-PBE0's 12 and 15% off (root mean squares). What follows is of the same method in oxides of In, Ga and Zn alone. We found no measurement of single hops in a film, or of H⁻'s, so only H⁺'s long-range diffusion was tested. For H⁺ in crystalline In₂O₃, HSE06's diffusivity at 450 °C was 6 times the measured one, within our bar of 30 times, but its activation energy was 44% (0.21 eV) too high, which misses our bar of 25%. In amorphous InGaZnO₄, HSE06's diffusivity (a geometric mean of eight cells) was off from four measured ones by a factor of 12 (from the logarithms' root mean square), within the bar of 30, being about 12 times too low at 100 °C and 19 times too high at 400. Its activation energy was 54% (0.44 eV) over the slope through those four, which misses the bar of 25%, and the other methods' were 46 to 68% over. The search was widened after the first comparison, in which HSE06 had a factor of 14 and 61%. The four are from one study, by way of a later paper's figure, of films rich in H whose ratio we took to be 1:1:1, and don't lie on one line: deuterium's slope up to 200 °C is 0.89 eV, and H's from 300 °C is 1.29. In crystalline ZnO, where we set no bar as measured slopes disagree, HSE06's diffusivity at 300 °C was about 85 times two measured ones, which traps may lower. Models of films' anneals and transistors' drift that were built on like calculations have missed their tests against measurements.", "cell": {"atoms": "Sn22 Zn44 O88", "side_Å": 12.39, "film's_density_g/cm³": 5.98}, "site": "cell 2, site 92, an O that was chosen at random, apart from its cell's others", "charges": [{"charge": "+1", "start": {"hydrogen_is": "a hydroxyl", "hydrogen": [{"nearest_O_Å": 0.982, "next_O_Å": 1.93, "between_those_O_Å": 2.85, "nearest_O's_metals": "Sn at 2.07 Å (6 O), Sn at 2.14 Å (6 O), Zn at 2.40 Å (6 O)", "Bader_charge_e": 0.63}]}, "search": "19 relaxations at neighbouring places, 21 NEBs and 20 saddles", "hops": [{"hop": "the proton moves to another O", "saddles_on_the_way": 1, "H_moves_Å": [1.01], "film's_change": {"furthest_move": "Zn by 0.32 Å", "bonds_made": "1 Zn–O"}, "saddle": {"its_unstable_mode_moves_most": "H", "hydrogen": [{"nearest_O_Å": 1.209, "next_O_Å": 1.27, "between_those_O_Å": 2.47, "nearest_O's_metals": "Sn at 2.04 Å (5 O), Sn at 2.16 Å (6 O), Zn at 2.23 Å (6 O)", "Bader_charge_e": 0.63}], "atoms_within_3.5_Å_of_the_moving_H_xyz": "H 0.00 0.00 0.00; O -0.78 -0.70 -0.59; O 0.75 0.78 0.66; O 1.18 -2.16 0.65; Zn 1.36 1.67 -1.46; O -1.93 0.88 1.51; Sn -0.83 -2.42 0.50; Sn -0.57 2.36 1.06; Zn 2.43 -1.23 -0.53; Zn -2.77 0.16 -0.08; O -0.34 2.59 -0.96; O 0.32 0.31 -2.92; Sn -1.35 -0.74 -2.68; Sn 1.83 0.82 2.42; O 2.95 0.57 -0.99; Zn -1.40 -0.26 2.97; O 0.59 -0.66 3.26; O -2.62 0.78 -2.08", "imaginary_wavenumber_cm⁻¹": 990}, "end": {"hydrogen_is": "a hydroxyl", "hydrogen": [{"nearest_O_Å": 0.99, "next_O_Å": 1.87, "between_those_O_Å": 2.83, "nearest_O's_metals": "Sn at 2.07 Å (5 O), Sn at 2.17 Å (6 O), Zn at 2.27 Å (6 O)", "Bader_charge_e": 0.63}]}, "end_over_the_start_eV": {"r²SCAN": 0.12, "HSE06": 0.21, "DD-PBE0": 0.23, "HISS": 0.39, "HSE06, relaxed": 0.18}, "barrier_eV": {"r²SCAN": 0.27, "HSE06": 0.35, "DD-PBE0": 0.38, "HISS": 0.54, "HSE06, relaxed": 0.35}, "barrier's_range_across_methods": {"eV": 0.26, "percent_of_their_mean": 70}, "zero-point_change_eV": -0.16, "rates": {"100 °C": {"prefactor_THz": 660.0, "log10_of_the_rate_per_second": {"r²SCAN": 11.2, "HSE06": 10.1, "DD-PBE0": 9.7, "HISS": 7.6, "HSE06, relaxed": 10.1}, "range_in_decades": 3.6, "H's_rate_over_D's": 3.0}, "250 °C": {"prefactor_THz": 210.0, "log10_of_the_rate_per_second": {"r²SCAN": 11.7, "HSE06": 10.9, "DD-PBE0": 10.7, "HISS": 9.2, "HSE06, relaxed": 11.0}, "range_in_decades": 2.6, "H's_rate_over_D's": 2.4}, "400 °C": {"prefactor_THz": 120.0, "log10_of_the_rate_per_second": {"HSE06": 11.4, "DD-PBE0": 11.2, "HISS": 10.1, "HSE06, relaxed": 11.5}, "range_in_decades": 1.4, "H's_rate_over_D's": 2.1}}, "notes": ["No rate is given where the highest saddle counted, with its zero-point energy, is under 2kT, or where it would pass kT/h, as the theory then fails."]}, {"hop": "the proton moves to another O", "saddles_on_the_way": 2, "H_moves_Å": [3.7], "film's_change": {"furthest_move": "Zn by 1.17 Å", "move_over_0.5_Å": "2 Zn", "bonds_broken": "2 Zn–O", "bonds_made": "1 Sn–O and 3 Zn–O"}, "saddle": {"its_unstable_mode_moves_most": "H", "hydrogen": [{"nearest_O_Å": 0.982, "next_O_Å": 1.7, "between_those_O_Å": 2.49, "nearest_O's_metals": "Zn at 2.15 Å (5 O), Sn at 2.16 Å (6 O), Zn at 2.28 Å (5 O)", "Bader_charge_e": 0.6}], "atoms_within_3.5_Å_of_the_moving_H_xyz": "H 0.00 0.00 0.00; O 0.53 0.17 -0.81; O -1.41 0.65 0.69; Zn -1.11 -1.35 -1.28; O 0.74 -0.97 1.88; Zn -0.85 1.71 -1.40; Sn 1.98 1.47 0.13; Sn -0.48 0.59 2.45; O -1.30 -2.45 0.46; O 0.92 1.93 1.85; O 0.74 2.85 -0.92; O 2.70 -1.53 -0.64; O 0.18 -2.43 -2.28; O 3.16 0.28 1.28; Sn -0.33 -2.63 2.22; Sn 2.69 -1.78 1.31", "imaginary_wavenumber_cm⁻¹": 368}, "end": {"hydrogen_is": "a hydroxyl", "hydrogen": [{"nearest_O_Å": 1.033, "next_O_Å": 1.42, "between_those_O_Å": 2.44, "nearest_O's_metals": "Sn at 2.14 Å (6 O), Zn at 2.14 Å (6 O), Zn at 2.18 Å (5 O)", "Bader_charge_e": 0.63}]}, "end_over_the_start_eV": {"r²SCAN": -0.02, "HSE06": 0.11, "DD-PBE0": 0.15, "HISS": 0.4, "HSE06, relaxed": 0.11}, "barrier_eV": {"r²SCAN": 0.7, "HSE06": 0.79, "DD-PBE0": 0.81, "HISS": 0.97, "HSE06, relaxed": 0.79}, "barrier's_range_across_methods": {"eV": 0.27, "percent_of_their_mean": 33}, "zero-point_change_eV": -0.08, "rates": {"100 °C": {"prefactor_THz": 190.0, "log10_of_the_rate_per_second": {"r²SCAN": 4.8, "HSE06": 3.6, "DD-PBE0": 3.3, "HISS": 1.1, "HSE06, relaxed": 3.7}, "range_in_decades": 3.7, "H's_rate_over_D's": 1.4}, "250 °C": {"prefactor_THz": 140.0, "log10_of_the_rate_per_second": {"r²SCAN": 7.4, "HSE06": 6.5, "DD-PBE0": 6.3, "HISS": 4.7, "HSE06, relaxed": 6.6}, "range_in_decades": 2.6, "H's_rate_over_D's": 1.4}, "400 °C": {"prefactor_THz": 120.0, "log10_of_the_rate_per_second": {"r²SCAN": 8.8, "HSE06": 8.2, "DD-PBE0": 8.0, "HISS": 6.8, "HSE06, relaxed": 8.2}, "range_in_decades": 2.0, "H's_rate_over_D's": 1.3}}}, {"hop": "the proton moves to another O", "saddles_on_the_way": 1, "H_moves_Å": [1.33], "film's_change": {"furthest_move": "O by 0.33 Å"}, "saddle": {"its_unstable_mode_moves_most": "H", "hydrogen": [{"nearest_O_Å": 1.211, "next_O_Å": 1.27, "between_those_O_Å": 2.38, "nearest_O's_metals": "Zn at 1.97 Å (4 O), Zn at 2.01 Å (5 O), Sn at 2.16 Å (6 O)", "Bader_charge_e": 0.6}], "atoms_within_3.5_Å_of_the_moving_H_xyz": "H 0.00 0.00 0.00; O -1.12 0.26 0.37; O 1.18 0.43 -0.21; Sn -0.04 2.11 0.09; O -0.63 -1.25 -1.79; Zn -1.00 -0.75 2.06; Zn -2.28 -0.18 -1.21; O 1.01 -1.05 2.29; Sn 2.28 0.47 1.50; O 0.07 2.16 -1.93; O 0.86 1.92 2.02; Sn -0.49 -2.83 -0.59; O 1.51 -2.54 -0.32; Zn 1.63 1.05 -2.45; O -1.00 -2.62 1.39", "imaginary_wavenumber_cm⁻¹": 1144}, "end": {"hydrogen_is": "a hydroxyl", "hydrogen": [{"nearest_O_Å": 0.989, "next_O_Å": 1.92, "between_those_O_Å": 2.64, "nearest_O's_metals": "Zn at 2.03 Å (4 O), Zn at 2.08 Å (6 O), Sn at 2.22 Å (6 O)", "Bader_charge_e": 0.61}]}, "end_over_the_start_eV": {"r²SCAN": 0.53, "HSE06": 0.52, "DD-PBE0": 0.53, "HISS": 0.59, "HSE06, relaxed": 0.52}, "barrier_eV": {"r²SCAN": 0.77, "HSE06": 0.78, "DD-PBE0": 0.79, "HISS": 0.87, "HSE06, relaxed": 0.78}, "barrier's_range_across_methods": {"eV": 0.1, "percent_of_their_mean": 12}, "zero-point_change_eV": -0.1, "rates": {"100 °C": {"prefactor_THz": 340.0, "log10_of_the_rate_per_second": {"r²SCAN": 4.1, "HSE06": 4.0, "DD-PBE0": 3.8, "HISS": 2.8, "HSE06, relaxed": 4.0}, "range_in_decades": 1.3, "H's_rate_over_D's": 4.5}, "250 °C": {"prefactor_THz": 99.0, "log10_of_the_rate_per_second": {"r²SCAN": 6.5, "HSE06": 6.5, "DD-PBE0": 6.4, "HISS": 5.6, "HSE06, relaxed": 6.5}, "range_in_decades": 0.9, "H's_rate_over_D's": 2.9}, "400 °C": {"prefactor_THz": 54.0, "log10_of_the_rate_per_second": {"r²SCAN": 7.9, "HSE06": 7.9, "DD-PBE0": 7.8, "HISS": 7.2, "HSE06, relaxed": 7.9}, "range_in_decades": 0.7, "H's_rate_over_D's": 2.3}}}]}, {"charge": "−1", "start": {"hydrogen_is": "H on metal", "hydrogen": [{"nearest_O_Å": 2.227, "its_metals": "Sn at 1.72 Å (5 O), Zn at 1.78 Å (4 O)", "Bader_charge_e": -0.39}]}, "search": "42 relaxations at neighbouring places, 21 NEBs and 31 saddles", "ionising": "It can give electrons to the conduction band, as it becomes a hydroxyl. In r²SCAN the lowest such way found has its top 1.09 eV over the start. That is only an upper bound, and has no rate, since the band lies well over its true edge at this k-point.", "hops": [{"hop": "from H on metal to a hydroxyl", "saddles_on_the_way": 2, "H_moves_Å": [4.41], "film's_change": {"furthest_move": "O by 0.93 Å", "move_over_0.5_Å": "2 O", "bonds_broken": "1 Sn–O and 1 Zn–O"}, "saddle": {"its_unstable_mode_moves_most": "H", "hydrogen": [{"nearest_O_Å": 1.43, "next_O_Å": 2.67, "between_those_O_Å": 3.37, "nearest_O's_metals": "Zn at 1.97 Å (4 O), Sn at 2.08 Å (5 O), Zn at 2.11 Å (4 O)", "its_metals": "Sn at 1.80 Å (5 O), Zn at 2.18 Å (4 O)", "Bader_charge_e": -0.04}], "atoms_within_3.5_Å_of_the_moving_H_xyz": "H 0.00 0.00 0.00; O 0.50 -1.11 -0.74; Sn -1.29 1.19 0.40; Zn -0.87 -1.89 0.66; Zn 2.34 -0.57 -0.26; Zn 1.01 0.16 2.37; O -2.49 -0.61 0.72; O 2.20 1.16 1.02; Sn -0.26 -0.69 -2.63; O -1.82 1.22 -1.65; O 0.06 -1.50 2.36; O -0.11 2.84 -0.40; O -0.09 1.83 2.30; O 0.69 1.08 -2.94; O -1.67 -1.98 -2.18; O 2.72 -1.54 1.31; Sn 1.25 3.05 1.13", "imaginary_wavenumber_cm⁻¹": 697}, "end": {"hydrogen_is": "a hydroxyl", "hydrogen": [{"nearest_O_Å": 1.013, "next_O_Å": 1.71, "between_those_O_Å": 2.71, "nearest_O's_metals": "Zn at 2.03 Å (4 O), Sn at 2.17 Å (6 O), Zn at 2.26 Å (4 O)", "Bader_charge_e": 0.61}], "trapped_electrons": {"of_the_highest_filled_level": "Sn with 4 O has 27% (and gains 1.03 e), Zn with 4 O has 6% (and gains 0.05 e)", "closest_of_those_metals": "Sn–Zn at 2.91 Å, against 3.31 in the perfect film"}}, "end_over_the_start_eV": {"r²SCAN": -0.48, "HSE06": -0.53, "DD-PBE0": -0.5, "HISS": -0.32, "HSE06, relaxed": -0.53}, "barrier_eV": {"r²SCAN": 0.59, "HSE06": 0.66, "DD-PBE0": 0.7, "HISS": 0.95, "HSE06, relaxed": 0.66}, "barrier's_range_across_methods": {"eV": 0.36, "percent_of_their_mean": 50}, "zero-point_change_eV": -0.12, "other_saddles_that_slow_it": [{"over_r²SCAN's_highest_eV": {"r²SCAN": -0.16, "HSE06": -0.22, "DD-PBE0": -0.25, "HISS": -0.43}, "imaginary_wavenumber_cm⁻¹": 92, "zero-point_change_eV": -0.03, "prefactor_THz": {"100 °C": 33.0, "250 °C": 31.0, "400 °C": 31.0}}], "rates": {"100 °C": {"prefactor_THz": 820.0, "log10_of_the_rate_per_second": {"r²SCAN": 6.9, "HSE06": 6.0, "DD-PBE0": 5.4, "HISS": 2.1, "HSE06, relaxed": 6.0}, "range_in_decades": 4.8, "H's_rate_over_D's": 2.0}, "250 °C": {"prefactor_THz": 350.0, "log10_of_the_rate_per_second": {"r²SCAN": 8.7, "HSE06": 8.2, "DD-PBE0": 7.8, "HISS": 5.4, "HSE06, relaxed": 8.2}, "range_in_decades": 3.3, "H's_rate_over_D's": 1.6}, "400 °C": {"prefactor_THz": 240.0, "log10_of_the_rate_per_second": {"r²SCAN": 9.8, "HSE06": 9.4, "DD-PBE0": 9.1, "HISS": 7.3, "HSE06, relaxed": 9.4}, "range_in_decades": 2.5, "H's_rate_over_D's": 1.4}}, "notes": ["Its rates, and H's over D's (in r²SCAN), count the other saddle given too, while the barrier and the prefactor beside them are those of r²SCAN's highest alone. A height over it is from single points at both saddles, as the search left them, with spin tested only at a narrow gap. Relaxed HSE06 takes HSE06's."]}, {"hop": "H moves among the metals", "saddles_on_the_way": 1, "H_moves_Å": [2.11], "film's_change": {"furthest_move": "O by 1.26 Å", "move_over_0.5_Å": "5 O and 2 Zn", "bonds_broken": "1 Sn–O and 6 Zn–O", "bonds_made": "2 Sn–O and 4 Zn–O"}, "saddle": {"its_unstable_mode_moves_most": "H", "hydrogen": [{"nearest_O_Å": 2.213, "its_metals": "Zn at 1.96 Å (4 O), Sn at 2.14 Å (6 O), Zn at 2.16 Å (4 O)", "Bader_charge_e": -0.43}], "atoms_within_3.5_Å_of_the_moving_H_xyz": "H 0.00 0.00 0.00; Zn 0.26 -1.11 1.59; Sn 0.01 0.98 -1.90; Zn 2.15 0.16 0.18; O 1.22 1.83 -0.19; O -1.27 -0.68 -1.77; O 1.62 -1.68 -0.02; Zn -2.34 -0.89 -0.15; Zn 0.42 -1.95 -1.58; O -1.66 -0.84 1.77; O -0.94 1.99 2.07; O -1.11 2.59 -1.19; O 1.34 -0.48 -2.76; Sn -0.21 3.15 0.64; O 1.39 -0.39 3.04; O -3.35 0.83 0.41", "imaginary_wavenumber_cm⁻¹": 238}, "end": {"hydrogen_is": "H on metal", "hydrogen": [{"nearest_O_Å": 2.371, "its_metals": "Zn at 1.59 Å (4 O), Zn at 1.72 Å (4 O)", "Bader_charge_e": -0.39}]}, "end_over_the_start_eV": {"r²SCAN": 0.19, "HSE06": 0.27, "DD-PBE0": 0.28, "HISS": 0.43, "HSE06, relaxed": 0.26}, "barrier_eV": {"r²SCAN": 0.71, "HSE06": 0.81, "DD-PBE0": 0.84, "HISS": 1.09, "HSE06, relaxed": 0.79}, "barrier's_range_across_methods": {"eV": 0.38, "percent_of_their_mean": 45}, "zero-point_change_eV": -0.14, "rates": {"100 °C": {"prefactor_THz": 5400.0, "log10_of_the_rate_per_second": {"r²SCAN": 6.2, "HSE06": 4.8, "DD-PBE0": 4.4, "HISS": 1.0, "HSE06, relaxed": 5.1}, "range_in_decades": 5.2, "H's_rate_over_D's": 1.9}, "250 °C": {"prefactor_THz": 2400.0, "log10_of_the_rate_per_second": {"r²SCAN": 8.6, "HSE06": 7.6, "DD-PBE0": 7.3, "HISS": 4.9, "HSE06, relaxed": 7.8}, "range_in_decades": 3.7, "H's_rate_over_D's": 1.5}, "400 °C": {"prefactor_THz": 1700.0, "log10_of_the_rate_per_second": {"r²SCAN": 9.9, "HSE06": 9.2, "DD-PBE0": 9.0, "HISS": 7.1, "HSE06, relaxed": 9.3}, "range_in_decades": 2.9, "H's_rate_over_D's": 1.4}}, "notes": ["Its prefactor is unusually large, as the modes are much softer at the saddle. The harmonic rate may be too high."]}]}], "note_on_the_runs": "A run of rough relaxations has up to four, with the time of all and the steps of the longest.", "run_times": ["rough r²SCAN relaxations of a search, in our DFT code, 17 runs (155 atoms): 151 to 1,742 s each on 4 vCPUs (AMD EPYC, Intel Xeon).", "rough r²SCAN bands, with their saddles and descents, in our DFT code, 42 runs (155 atoms): 196 to 5,153 s each on 4 vCPUs (AMD EPYC, Intel Xeon).", "r²SCAN saddle search and single point, in our DFT code, 6 runs (155 atoms): 179 to 720 s each on 8 vCPUs (AMD EPYC, Intel Xeon).", "single points in HSE06, DD-PBE0, HISS, with the search for lower states, in our DFT code, 10 runs (155 atoms): 35 to 47 s each on one H100.", "HSE06 saddle search and single point, in our DFT code, 5 runs (155 atoms): 25 to 32 s each on one H100.", "r²SCAN relaxation and single point, in our DFT code, 5 runs (155 atoms): 150 to 1,321 s each on 8 vCPUs (AMD EPYC, Intel Xeon).", "HSE06 relaxation and single point, in our DFT code, 5 runs (155 atoms): 21 to 58 s each on one H100.", "the whole cell's rough r²SCAN force constants, by finite differences, in our DFT code, 8 runs (155 atoms): 145 to 154 s each on one H100.", "single points in r²SCAN, HSE06, DD-PBE0, HISS, with the search for lower states, in our DFT code, 2 runs (155 atoms): 61 to 70 s each on one H100."]}